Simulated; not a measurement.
{"formula": "CsOH", "space_group": "Cmc2_1", "property": "relaxed structure and ground state", "method": {"name": "rev-vdW-DF2", "program": "VASP 6.6.1", "in_general": "The crystal is relaxed with density functional theory in VASP, a plane-wave PAW code, using rev-vdW-DF2, a nonlocal van der Waals functional, with spin. DFT starts from a learned potential's guess (PET-MAD or PET-OMat) where that lies near the starting structure, and from the starting structure too where the guess goes far. A few collinear magnetic orders are tried wherever a moment survives, and the relaxation keeps the starting symmetry unless such an order lowers it. All this is at 0 K, for perfectly ordered crystals, without zero-point energy, spin–orbit coupling or a Hubbard U. VASP gives the energies, forces and stresses, and our own optimiser moves the atoms and the cell, with the stress corrected for the finite cutoff.", "caveats": ["At room temperature it is in Cmcm, with each H in one of two places at random. This is an ordered model of it."]}, "structure": {"cell": {"a": 4.334, "b": 11.361, "c": 4.441}, "sites": [["Cs", "4a", 0, 0.1394, 0], ["O", "4a", 0, 0.4075, 0.0329], ["H", "4a", 0, 0.4668, 0.8712]], "relaxed_in": "rev-vdW-DF2", "starting_structure": "a calculated one from the Materials Project", "before_relaxation": {"space_group": "Cmc2_1", "cell": {"a": 4.322, "b": 11.383, "c": 4.504}, "sites": [["Cs", "4a", 0, 0.1384, 0], ["O", "4a", 0, 0.4083, 0.0287], ["H", "4a", 0, 0.467, 0.8709]]}}, "values": {"volume_Å3_per_atom": 18.22, "density_g_per_cm3": 4.55, "formation_energy_eV_per_atom": -1.388, "band_gap_eV": 3.82, "least_direct_gap_eV": 3.82, "magnetic_order": "none"}, "notes_on_the_results": {"notes": ["Relaxed CsOH: space group Cmc2_1, 6 atoms in the primitive cell, 18.22 Å³ per atom, 4.55 g/cm³", "Neighbours: Cs has 7 O (3 at 3.05, 2 at 3.25 and 2 at 3.41 Å). O has 1 H at 0.99 Å and 7 Cs (3 at 3.05, 2 at 3.25 and 2 at 3.41 Å). H has 1 O at 0.99 Å, and faces 1 O at 2.07 Å (O–H···O 180°). The shortest Cs–Cs distance is 3.87 Å.", "Formation energy: −1.388 eV per atom, from bcc Cs (space group Im-3m), O₂ molecules and H₂ molecules.", "Magnetism: no moments survive from a start with parallel spins.", "Band gap (rev-vdW-DF2): 3.82 eV, direct, at Γ."]}, "run_times": {"this_calculation": ["VASP, rev-vdW-DF2 single point, 2 runs (6 atoms): 26 s (48 k-points, spin-polarised, light settings) and 36 s (200 k-points) on 16 vCPUs.", "The learned potential PET-OMat, finite-difference Hessian to precondition DFT's relaxation (6 atoms): 9 s on 4 vCPUs (AMD EPYC).", "VASP, rev-vdW-DF2 relaxation (6 atoms, 48 k-points, 4 steps): 51 s on 16 vCPUs (AMD EPYC).", "VASP, rev-vdW-DF2 single point with band energies (6 atoms, 96 k-points, bands at 118 k-points): 41 s on 16 vCPUs (Intel Xeon).", "Together these used 42 vCPU-minutes."]}}